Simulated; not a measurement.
{"formula": "WN", "space_group": "P-6m2", "property": "dilute substitutional solute", "of": {"solute": "Sc", "on_the_site_of": "W"}, "method": {"name": "r²SCAN supercell, relaxed in a fixed cell and corrected for its strain", "program": "dft", "known_error": "In pure non-magnetic metals, plain r²SCAN missed 22 measured heats of solution by 0.13 eV on average and up to 0.5, 32 changes of volume by 0.6 Å³ and up to 3.8, with transition metals' the worst, and 18 bindings with a vacancy by 0.07 eV and up to 0.2, and all three heats at saturation were 0.3 to 0.7 eV too high; no compound was checked."}, "notes": ["One atom of Sc took the place of one of W in a supercell of 64 atoms that repeats every 9.5 Å, and the atoms were relaxed in the fixed cell.", "No site between the atoms was calculated. Each relaxation kept its starting symmetry, so a lower form with less would have been missed. Zero-point motion and the entropy of vibrations are left out.", "The values leave out spin–orbit coupling.", "The remaining notes are on the crystal's structure and ground state.", "A real form can lie above another if it is made at high pressure or temperature. DFT can also misrank two forms, as r²SCAN puts rutile above anatase, and hcp Co above bcc."], "values": {"replaces": "W", "heat_of_solution_from_its_element_eV": -4.94, "chemical_potential_of_the_replaced_atom_for_that_heat_from_its_element_eV": 0.0, "heat_of_solution_at_saturation_eV": -1.52, "change_of_volume_Å3_per_solute_atom": 0.9}, "structure": {"cell": {"a": 2.852, "c": 2.891}, "sites": [["W", "1a", 0, 0, 0], ["N", "1d", "1/3", "2/3", 0.5]], "relaxed_in": "r²SCAN", "starting_structure": "a calculated one from the Materials Project"}, "ground_state": {"method": "r²SCAN", "program": "dft", "energy_above_hull_meV_per_atom": 326, "magnetic_order": "none"}, "notes_on_the_results": {"notes": ["Its heat of solution on W is −4.94 eV, counted from hcp Sc (space group P6_3/mmc, ferromagnetic in r²SCAN, unlike the real metal; the moments lower it by about 40 meV per atom), so dissolving it gives off heat. By these energies the host can't form from its gas at 1000 K and 1 bar, so that is in the growth that needs the least of it, with a chemical potential, counted from the element at 0 K, of 0.00 eV for W, in equilibrium with elemental W. At saturation the heat on W is −1.52 eV, with chemical potentials, counted from the elements at 0 K, of −3.42 eV for Sc and 0.00 eV for W, in equilibrium with elemental W and solid ScN from the Materials Project. With little or no cost even then, it may dissolve far beyond the dilute limit, or form a compound that isn't listed. The other elements' sites weren't calculated, and may be cheaper. The host lies 313 meV per atom above its competing phases, which set the chemical potentials. Its own atoms' are on average that much higher, and one element's may be several times that, which would shift the heats.", "Relaxing moves the nearest atoms: 6 N by 0.03 Å outwards on average. By the cell's stress and the host's bulk modulus, each atom of Sc would swell the crystal by 0.9 Å³, or 9% of a mean atom's volume. The Sc has next to no moment.", "The remaining notes are on the crystal's structure and ground state.", "The crystal lies 326 meV per atom above another structure of this formula, one from OQMD in space group Pm-3m."]}, "run_times": {"this_property": ["Choice of a supercell: 3 s on 16 vCPUs (AMD EPYC).", "r²SCAN single point, 3 runs (2 atoms, 6,912 k-points): 20 to 26 s each on 4 vCPUs (AMD EPYC), summing to 67 s.", "r²SCAN single point, 2 runs (64 atoms): 43 s (3×3×3 k-mesh, spin-polarised) and 1.9 min (6×6×6 k-mesh) on 16 vCPUs (AMD EPYC).", "r²SCAN relaxation in a fixed cell, 2 runs (64 atoms, 3×3×3 k-mesh): 45 s (5 steps) and 67 s (9 steps) on 16 vCPUs (AMD EPYC).", "Together these used 78 vCPU-minutes.", "Its runs, timed or not, include those on the perfect crystal, but not any shared ones behind its elements' energies and its competing phases."]}}